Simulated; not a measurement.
{"reaction": "TiCp2(NMe2)2 → TiCp2H(NMe2) + MeN=CH2", "what": "β-Hydride elimination from NMe2 in bis(cyclopentadienyl)bis(dimethylamido)titanium, in the gas", "ligands": {"Cp": "cyclopentadienyl", "NMe2": "dimethylamido"}, "about": "Each species is calculated as one uncharged molecule in vacuum, in its lowest form found, whatever its form in a real solid, liquid or vapour. Molecules are chosen to fill series, and some have never been made.", "series": ["β-Hydride elimination from NMe2 in MCp2(NMe2)2, in the gas", "β-Hydride elimination from X in TiCp2X2, in the gas"], "method": {"program": "The DFT code, in Gaussian basis sets, with all electrons and scalar relativity (X2C).", "structures": "Shapes, conformers and spins were searched with the learned potential OrbMol-v2. The lowest few of each spin were then relaxed in PBE0-D3(BJ), which also gave the harmonic vibrations. That used x2c-TZVPPall on C and H, and the energies' basis on other atoms.", "energies": "Single points on those structures, each with a search for lower electronic states, in x2c-TZVPPall (quadruple zeta from K on) with added diffuse functions, and with no counterpoise correction. Open shells are unrestricted, and so is a singlet where that lowers it. Each species has the spin that is lowest in ωB97M-V, which is the main method. ωB97M(2) is a double hybrid.", "CCSD(T)": "On restricted Hartree–Fock orbitals, in x2c-TZVPPall, plus MP2's change on going to x2c-QZVPPall with added diffuse functions. Hf to Hg instead have cc-pwCVTZ-PP and cc-pwCVQZ-PP, with core potentials. The valence is correlated, with any shells just under it, and the rest is frozen. It isn't extrapolated to a complete basis.", "thermal_terms": "An ideal gas at 1 bar, of rigid rotors with PBE0-D3(BJ)'s unscaled harmonic vibrations. The entropy of modes under about 100 cm⁻¹ is damped by Grimme's formula. Only one conformer counts, so entropies and free energies of floppy molecules are rough. All the methods share these terms, and the spin–orbit shift.", "charges_and_bond_orders": "Intrinsic charges and spin populations come from the DFT code's own form of intrinsic atomic orbitals, and bond orders are Wiberg–Mayer indices in similar orbitals.", "spin_orbit_coupling": "Only degenerate radicals' first-order lowering is counted, from their PBE0 orbitals, or for a free atom from the DFT code's built-in PBE atom."}, "check_against_measurements": "This kind of step is unchecked, as the check had no such case. On 16 measured enthalpies of reductive elimination (of H2, CH4, SiH4 or a halogen, mostly from groups 13 and 14), ωB97M-V is off by a mean of 11 kJ/mol (3.7%), and passes the marks that were set beforehand.", "check_of_the_search": "Of 139 random reactions that were searched again, with 2.5 times the effort and other random starts, 0 of 263 species and 2 of 32 saddles came out over 4 kJ/mol lower. The largest fall in a barrier was 41 kJ/mol (13%). The reaction enthalpies moved by a mean of 0.1 kJ/mol (0.04%). That leaves out 1 whose repeat hadn't ended.", "products_less_reactants": {"enthalpy_at_298_K_kJ_per_mol": {"ωB97M-V": 101.3, "PBE0-D3(BJ)": 117.0, "r²SCAN-D4": 121.9, "ωB97M(2)": 112.5, "CCSD(T)": 109.0}, "agreement": "The 5 values agree on its sign. They span 21 kJ/mol, or 20% of ωB97M-V's.", "its_parts_kJ_per_mol": {"ωB97M-V electronic energy": 116.9, "spin–orbit shift": 0.0, "PBE0-D3(BJ) zero-point energy": -15.4, "heating to 298 K": -0.1}, "PBE0-D3(BJ)_entropy_at_298_K_J_per_mol_K": 179, "ωB97M-V_Gibbs_energy_at_1_bar_kJ_per_mol": {"298 K": 48, "500 K": 11, "700 K": -26}, "D3(BJ)_dispersion's_part_of_PBE0's_value_kJ_per_mol": 28.5}, "barrier": {"path": "One step, in the reactant's spin, in which a hydrogen moves from the ligand's β carbon to the centre, through a four-membered ring. No other mechanism was searched, and one may be faster.", "search": "It's the lowest found in 40 tries with the learned potential OrbMol-v2, refined in PBE0-D3(BJ). It was followed downhill to both sides in PBE0-D3(BJ) too.", "check_against_measurements": "This reaction counts as unchecked, as the check had too few cases like it. A check on 9 measured activation energies (of β-hydride elimination from alkyls of B, Al and Ga, and of the decay of SiH4, Si2H6 and GeH4) missed its marks, as only 5 gave a saddle in PBE0. With ωB97M-V added for such saddles, 9 of the same cases give one, and ωB97M-V is off by a mean of 10 kJ/mol (6.3%), and most on Si2H6, whose saddle lies under its products. Its changes between like molecules are 83% off, and too few are clear for a verdict.", "from_the_separate_reactants_to_the_saddle_without_tunnelling": {"enthalpy_at_298_K_kJ_per_mol": {"ωB97M-V": 208.3, "PBE0-D3(BJ)": 190.9, "r²SCAN-D4": 184.0, "ωB97M(2)": 200.0, "CCSD(T)": 198.5}, "agreement": "The 5 values agree on its sign. They span 24 kJ/mol, or 12% of ωB97M-V's.", "its_parts_kJ_per_mol": {"ωB97M-V electronic energy": 222.2, "spin–orbit shift": 0.0, "PBE0-D3(BJ) zero-point energy": -10.9, "heating to 298 K": -3.0}, "PBE0-D3(BJ)_entropy_at_298_K_J_per_mol_K": -17, "ωB97M-V_Gibbs_energy_at_1_bar_kJ_per_mol": {"298 K": 213, "500 K": 217, "700 K": 220}, "D3(BJ)_dispersion's_part_of_PBE0's_value_kJ_per_mol": -1.8}, "saddle_in_PBE0-D3(BJ)": {"imaginary_wavenumber_cm⁻¹": 252, "breaking": [{"bond": "C–H", "length_Å": 1.389, "order": 0.45}, {"bond": "Ti–N", "length_Å": 2.974, "order": 0.29}], "forming": [{"bond": "Ti–H", "length_Å": 1.745, "order": 0.41}], "moving_hydrogen's_intrinsic_charge_e": -0.03, "centre's_intrinsic_charge_e": 1.17, "atoms_Å": "Ti 0.000 0.000 0.000; C 2.058 1.180 -0.295; C 1.021 1.908 -0.932; C 0.137 2.358 0.065; C 0.594 1.876 1.304; C 1.803 1.173 1.080; H 2.910 0.735 -0.783; H 0.916 2.060 -1.993; H -0.761 2.931 -0.094; H 0.120 2.040 2.259; H 2.414 0.695 1.827; C 0.260 -1.028 2.140; C 0.739 -1.945 1.195; C -0.362 -2.361 0.406; C -1.501 -1.693 0.858; C -1.121 -0.836 1.912; H 0.840 -0.544 2.907; H 1.757 -2.287 1.094; H -0.323 -3.046 -0.425; H -2.480 -1.768 0.417; H -1.767 -0.192 2.486; C -0.971 -1.657 -2.990; N 0.152 -0.777 -2.867; C 1.195 -1.215 -2.196; H -1.785 -1.339 -2.321; H -1.363 -1.610 -4.010; H -0.729 -2.708 -2.765; H 1.245 -0.880 -0.850; H 1.324 -2.296 -2.020; H 2.137 -0.694 -2.385; C -1.844 1.311 -2.028; N -1.773 0.532 -0.812; C -2.954 0.850 -0.049; H -1.826 2.399 -1.840; H -1.032 1.054 -2.704; H -2.793 1.112 -2.545; H -3.859 0.706 -0.657; H -2.971 1.908 0.274; H -3.064 0.246 0.847"}}, "rates": {"method": "Transition-state theory for this one path, with no tunnelling or recrossing. It's capped where the step or its reverse would outrun the collisions of hard spheres 5 Å across. It's the forward rate alone, in the high-pressure limit, so a small molecule at a reactor's pressure can be far slower, and a surface far faster. The rates aren't checked against measurements, and an error of 10 kJ/mol changes one 8-fold at 300 °C. The methods share their entropies, whose error can be tenfold too, and isn't in the spread.", "200 °C": {"log10_of_the_rate_per_s": {"ωB97M-V": -10.9, "PBE0-D3(BJ)": -9.0, "r²SCAN-D4": -8.2, "ωB97M(2)": -10.0, "CCSD(T)": -9.8}, "spread_across_methods_in_powers_of_ten": 2.7, "in_ωB97M-V": {"set_by": "the saddle", "ΔH_kJ_per_mol": 207, "log10_of_the_prefactor_of_exp(−ΔH/RT)_per_s": 12.0}}, "300 °C": {"log10_of_the_rate_per_s": {"ωB97M-V": -6.8, "PBE0-D3(BJ)": -5.2, "r²SCAN-D4": -4.6, "ωB97M(2)": -6.0, "CCSD(T)": -5.9}, "spread_across_methods_in_powers_of_ten": 2.2, "in_ωB97M-V": {"set_by": "the saddle", "ΔH_kJ_per_mol": 207, "log10_of_the_prefactor_of_exp(−ΔH/RT)_per_s": 12.0}}, "400 °C": {"log10_of_the_rate_per_s": {"ωB97M-V": -3.9, "PBE0-D3(BJ)": -2.5, "r²SCAN-D4": -2.0, "ωB97M(2)": -3.3, "CCSD(T)": -3.1}, "spread_across_methods_in_powers_of_ten": 1.9, "in_ωB97M-V": {"set_by": "the saddle", "ΔH_kJ_per_mol": 206, "log10_of_the_prefactor_of_exp(−ΔH/RT)_per_s": 12.1}}}, "species": [{"species": "TiCp2(NMe2)2", "name": "bis(cyclopentadienyl)bis(dimethylamido)titanium", "formula": "C14H22N2Ti", "spin": "singlet", "starts_relaxed": {"by the learned potential": 32, "by DFT, until clearly higher": 1}, "in_PBE0-D3(BJ)": {"bonds_to_the_centre": [{"ligand": "Cp", "count": 2, "binds": "by 5 of its 5 possible donor atoms", "distances_Å": {"Ti–C": [2.416, 2.418, 2.432, 2.461, 2.487]}, "sum_of_those_bonds'_orders": 1.12, "ligand's_intrinsic_charge_e": -0.33}, {"ligand": "NMe2", "count": 2, "distances_Å": {"Ti–N": 1.966}, "bond_order": 0.94, "relaxed_force_constant_N_per_m": 206, "ligand's_intrinsic_charge_e": -0.3}], "angles_degrees": {"Cp–Ti–Cp": [125], "Cp–Ti–N": [107, 111], "N–Ti–N": [92]}, "centre's_charge_e": {"intrinsic": 1.27, "Bader": 1.96}, "dipole_moment_D": 0.45, "highest_filled_level_eV": -5.09, "orbital_gap_eV": 3.99, "zero_point_energy_kJ_per_mol": 878.7, "entropy_at_298_K_J_per_mol_K": 557, "strongest_harmonic_infrared_bands_[cm⁻¹,km/mol]": [[819, 198], [989, 174], [2945, 422], [2952, 162], [2988, 198]], "atoms_Å": "Ti 0.000 0.000 0.000; C 2.277 0.925 -0.127; C 1.418 1.773 -0.871; C 0.518 2.362 0.022; C 0.795 1.865 1.314; C 1.914 1.016 1.219; H 3.094 0.335 -0.510; H 1.437 1.918 -1.939; H -0.276 3.044 -0.232; H 0.257 2.116 2.215; H 2.387 0.488 2.030; C 0.092 -0.922 2.314; C 0.743 -1.805 1.433; C -0.232 -2.345 0.565; C -1.459 -1.750 0.868; C -1.254 -0.853 1.946; H 0.552 -0.358 3.108; H 1.794 -2.050 1.432; H -0.047 -3.061 -0.218; H -2.391 -1.921 0.354; H -2.000 -0.247 2.434; C -0.625 -1.603 -2.364; N 0.393 -0.770 -1.766; C 1.582 -0.889 -2.565; H -1.576 -1.500 -1.848; H -0.781 -1.316 -3.414; H -0.344 -2.669 -2.372; H 2.346 -0.167 -2.293; H 2.033 -1.892 -2.489; H 1.350 -0.736 -3.629; C -1.744 1.465 -1.843; N -1.734 0.703 -0.616; C -3.001 0.896 0.035; H -1.849 2.549 -1.668; H -0.836 1.298 -2.418; H -2.600 1.169 -2.466; H -3.827 0.748 -0.676; H -3.115 1.920 0.431; H -3.158 0.209 0.861"}}, {"species": "TiCp2H(NMe2)", "name": "bis(cyclopentadienyl)(dimethylamido)hydridotitanium", "formula": "C12H17NTi", "spin": "singlet", "starts_relaxed": {"by the learned potential": 32, "by DFT, until clearly higher": 1}, "in_PBE0-D3(BJ)": {"bonds_to_the_centre": [{"ligand": "Cp", "count": 1, "binds": "by 5 of its 5 possible donor atoms", "distances_Å": {"Ti–C": [2.364, 2.369, 2.371, 2.381, 2.381]}, "sum_of_those_bonds'_orders": 1.24, "ligand's_intrinsic_charge_e": -0.29}, {"ligand": "Cp", "count": 1, "binds": "by 5 of its 5 possible donor atoms", "distances_Å": {"Ti–C": [2.36, 2.388, 2.408, 2.419, 2.424]}, "sum_of_those_bonds'_orders": 1.16, "ligand's_intrinsic_charge_e": -0.31}, {"ligand": "H", "count": 1, "distances_Å": {"Ti–H": 1.677}, "bond_order": 0.8, "relaxed_force_constant_N_per_m": 169, "ligand's_intrinsic_charge_e": -0.21}, {"ligand": "NMe2", "count": 1, "distances_Å": {"Ti–N": 1.956}, "bond_order": 0.98, "relaxed_force_constant_N_per_m": 243, "ligand's_intrinsic_charge_e": -0.28}], "angles_degrees": {"Cp–Ti–Cp": [131], "Cp–Ti–H": [99], "Cp–Ti–N": [111, 113], "H–Ti–N": [93]}, "centre's_charge_e": {"intrinsic": 1.09, "Bader": 1.81}, "dipole_moment_D": 0.98, "highest_filled_level_eV": -5.73, "orbital_gap_eV": 4.73, "zero_point_energy_kJ_per_mol": 684.1, "entropy_at_298_K_J_per_mol_K": 476, "strongest_harmonic_infrared_bands_[cm⁻¹,km/mol]": [[827, 198], [1001, 132], [1721, 120], [2967, 237], [2997, 64]], "atoms_Å": "Ti 0.000 0.000 0.000; C -0.579 -1.632 -1.609; C -0.154 -2.320 -0.455; C -1.080 -2.044 0.572; C -2.066 -1.182 0.056; C -1.758 -0.927 -1.292; H -0.064 -1.627 -2.555; H 0.708 -2.960 -0.379; H -1.019 -2.408 1.585; H -2.908 -0.779 0.596; H -2.331 -0.294 -1.952; C -0.804 0.419 2.248; C 0.584 0.264 2.332; C 1.184 1.331 1.620; C 0.163 2.122 1.082; C -1.076 1.538 1.431; H -1.540 -0.237 2.683; H 1.111 -0.523 2.847; H 2.245 1.483 1.515; H 0.290 2.995 0.463; H -2.052 1.915 1.167; H 1.477 -0.771 0.189; C 0.152 0.991 -2.943; N 0.603 0.996 -1.572; C 1.740 1.893 -1.523; H 0.917 0.578 -3.618; H -0.763 0.426 -3.088; H -0.043 2.018 -3.287; H 2.229 1.891 -0.555; H 2.493 1.587 -2.262; H 1.453 2.927 -1.772"}}, {"species": "MeN=CH2", "name": "N-methylmethanimine", "formula": "C2H5N", "smiles": "C=NC", "spin": "singlet"}], "run_times": ["search over shapes, conformers and spins, with the learned potential OrbMol-v2, 3 runs (8 to 39 atoms): 23 to 566 s each on 4 vCPUs (AMD EPYC).", "PBE0-D3(BJ) relaxations and vibrations, in the DFT code, 2 runs (31 to 39 atoms): 397 to 707 s each on 16 vCPUs (AMD EPYC).", "single points in four functionals, with PBE0's charges and bond orders, in the DFT code, 3 runs (31 to 39 atoms): 197 to 515 s each on 16 vCPUs (AMD EPYC).", "PBE0-D3(BJ) relaxations and vibrations, in the DFT code (8 atoms): 34 s on 4 vCPUs (AMD EPYC).", "single points in four functionals, with PBE0's charges and bond orders, in the DFT code (8 atoms): 23 s on 4 vCPUs (AMD EPYC).", "CCSD(T) in a triple-zeta basis, and MP2 in a quadruple-zeta one, in the DFT code, 3 runs (31 to 39 atoms): 88 to 186 s each on one H200.", "CCSD(T) in a triple-zeta basis, and MP2 in a quadruple-zeta one, in the DFT code (8 atoms): 6 s on 8 vCPUs (AMD EPYC).", "search for the saddle point, with the learned potential OrbMol-v2 (39 atoms): 2,444 s on 4 vCPUs (AMD EPYC).", "PBE0-D3(BJ) saddle search and vibrations, in the DFT code (39 atoms): 1,442 s on 16 vCPUs (AMD EPYC)."]}